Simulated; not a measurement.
{"formula": "Rb2SrZn2S4", "space_group": "C2/m", "property": "Bader charges", "method": {"name": "r²SCAN+rVV10, with Bader's analysis of the density", "program": "our DFT code", "known_error": "In our tests on over 100 crystals, our DFT code's and VASP's mean charges of an element differed by 0.01 e in the median, and by about 0.3 e at most, in perchlorates, where our DFT code's match a calculation with all the electrons."}, "notes": ["Sites are numbered by element in the order of the structure's list, and are given only where an element's atoms differ by 0.05 e or more.", "A Bader charge is not an oxidation state: in a salt it's usually smaller, and in an alloy it also counts how the atoms share the space.", "Our own script averages the atoms' charges, and gives any maximum of the density on a bond between two like atoms of a non-metal or metalloid to those atoms.", "The remaining notes are on the crystal's structure and ground state.", "The gap in r²SCAN+rVV10 is typically 20 to 30% too narrow, by our tests."], "structure": {"cell": {"a": 15.666, "b": 4.047, "c": 7.878, "beta": 110.77}, "sites": [["Rb", "4i", 0.1268, 0, 0.5431], ["Sr", "2a", 0, 0, 0], ["Zn", "4i", 0.3274, 0, 0.0293], ["S", "4i", 0.2086, 0, 0.1576], ["S", "4i", 0.4705, 0, 0.2397]], "relaxed_in": "r²SCAN+rVV10", "starting_structure": "a calculated one from the Alexandria database"}, "values": {"mean_charges_e": {"Rb": 0.82, "Sr": 1.5, "Zn": 0.88, "S": -1.23}, "charges_of_unlike_sites_e": {"S1": -1.16, "S2": -1.29}, "mean_basin_volumes_Å3": {"Rb": 28.2, "Sr": 18.1, "Zn": 13.4, "S": 32.7}}, "ground_state": {"method": "r²SCAN+rVV10", "program": "our DFT code", "energy_above_hull_meV_per_atom": 22, "magnetic_order": "none"}, "run_times": {"this_property": ["Our DFT code, r²SCAN+rVV10 single point with Bader charges (9 atoms, 200 k-points): 9 s on 16 vCPUs (Intel Xeon)."]}}